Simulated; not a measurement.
{"fragment": "CH3CNHCH", "formula": "C3H5N", "face": "CoSi₂(110)", "about": "Part of a network of reactions for the thermal atomic layer deposition of CoSi2 on itself. The slab was cut from the crystal at rev-vdW-DF2's lattice (a = 5.349 Å), and is 7.6 Å thick, with its lowest 60% of atoms held and Co and Si outermost. In rev-vdW-DF2 its surface energy is 16% above that of the lowest face that was tried, (111), at chemical potentials midway between those of the film's equilibria with its two neighbouring solids. In rev-vdW-DF2's tests of this slab with Cl, CO and an adatom, a finer k-mesh than the energies' moved an energy of adsorption by up to 0.03 eV (1.8%), a wider cell (where the site was the same) by 0.02 eV (1.3%), and more held layers by 0.03 eV (1.8%), where the percentages are of those energies' mean size.", "method": "Plane-wave PAW DFT. rev-vdW-DF2 made the structures and vibrations, from starts that learned potentials proposed, and r²SCAN+rVV10, optB88-vdW and RPBE are single points on those structures. optB88-vdW is close kin to rev-vdW-DF2, so their agreement shows little, and RPBE has no dispersion, so it binds large fragments too weakly. A star marks what is adsorbed. Each fragment is alone in its cell on a clean face, where a film that grows is crowded and rough. Energies are electronic, with no zero-point energy unless they say so. The slab is Co30Si60, with its lowest 54 atoms held, in a cell of 1.21 nm² by 25 Å, with a dipole correction. Its k-mesh is 2×2 shifted for structures and 3×3 shifted for energies, which are extrapolated from a Gaussian smearing of 0.2 eV. Each energy had a search for lower electronic states. rev-vdW-DF2's also tested for a magnet, and the other methods have spin only where it found one. Free molecules and solids were relaxed in rev-vdW-DF2 too, in cells and meshes of their own, and each method has one cutoff for them and the slab. Atoms count as bonded within 1.22 times the sum of their covalent radii plus 0.1 Å, and hollows of different stacking aren't told apart. Wavenumbers are with the slab held still, so by the reduced mass the stretch of a bond to one of its atoms is too low, by up to about half where that atom is much the lighter.", "search": "The learned potential PET-MAD relaxed 112 starts, which were made by docking it at random sites. It then tried 64 changes to the lowest. Another learned potential relaxed 144 more starts. DFT relaxed 5 of the proposed structures.", "known_errors": ["Against 9 binding energies of H, O and small molecules on Ru, Rh and Ir, derived from measurements, the mean absolute error was 0.33 eV (29% of the mean size) in rev-vdW-DF2, 0.49 (43%) in r²SCAN+rVV10, 0.33 (29%) in optB88-vdW and 0.29 (25%) in RPBE. In rev-vdW-DF2, all of them were too strong. RPBE's error is mostly that of NH₃ and two alkanes, which it binds too weakly or not at all. In rev-vdW-DF2, 7 differences between them of over 0.2 eV (0.61 on average) were 25% off, and 100% had the right sign. So rev-vdW-DF2 missed our pass mark (0.2 eV and 25%, with differences under 50% off and 85% right in sign). Trends between faces are barely tested. No measured case had a halogen, a precursor or a large ligand, or was on Mo or a compound.", "A random 75 early fragments were searched again, about three times as hard and from another seed. In rev-vdW-DF2 that found a state over 0.1 eV lower (3% of a mean formation energy) in 6 of them, by at most 0.8 eV. The larger ones among them had had about 50 to 65 starts on PET-MAD, where later ones have 112."], "first_starts_that_became_something_else_on_PET-MAD": {"cyclo[C(CH3)CHNH]*": 3}, "formation_energy_eV": {"reaction": "3 CH4(g) + NH3(g) → CH3CNHCH* + 5 H2(g)", "rev-vdW-DF2": 2.86, "r²SCAN+rVV10": 3.03, "optB88-vdW": 2.89, "RPBE": 4.31, "range": "1.45 eV, 44% of their mean size (0.17 eV without RPBE)", "signs": "agree"}, "in_rev-vdW-DF2": {"bonded": "C to 1 Co and 1 Si (×2); N to 1 Co", "bonds_to_the_slab_Å": {"C1–Si(s)": [1.86], "C1–Co(s)": [2.05], "N3–Co(s)": [2.08], "C5–Si(s)": [1.9], "C5–Co(s)": [2.1]}, "own_bonds_Å": {"C1–H2": 1.09, "C1–N3": 1.39, "N3–H4": 1.03, "N3–C5": 1.39, "C5–C6": 1.5, "C6–H7": 1.1, "C6–H8": 1.1, "C6–H9": 1.1}, "bader_charge_e": -1.28, "bader_charges_e": {"C1": -0.39, "H2": 0.07, "N3": -1.13, "H4": 0.41, "C5": -0.32, "C6": 0.01, "H7": 0.04, "H8": 0.0, "H9": 0.02}, "work_function_eV": {"clean": 5.09, "with_it": 4.11}, "d_band_centre_of_the_bonded_atoms_when_clean_eV": -1.17, "largest_move_of_a_slab_atom_Å": 0.34, "wavenumbers_cm-1": "132 168 199 232 281 365 408 425 551 657 721 810 921 993 1094 1120 1195 1271 1356 1409 1419 1433 2901 2963 3001 3052 3335", "poses_and_their_eV_above_it_on_the_structures_mesh": [["C to 2 Si; C to 1 Co", 0.0], ["C to 1 Co and 1 Si (×2); N to 1 Co", 0.0], ["C to 1 Co; C to 2 Si", 0.08], ["C to 1 Co and 1 Si; C to 1 Co", 0.13], ["C to 1 Co and 1 Si; C to 1 Co", 0.14]], "structure_Å": "C1 0.00 0.00 1.40; H2 0.68 0.71 1.88; N3 -1.19 -0.18 2.10; H4 -1.32 0.33 2.98; C5 -2.29 -0.85 1.58; C6 -3.47 -0.85 2.51; H7 -4.41 -1.00 1.96; H8 -3.55 0.10 3.06; H9 -3.37 -1.68 3.23; Co(s) -1.57 0.55 0.19; Si(s) 0.41 -1.13 -0.02; Si(s) -2.00 -1.94 0.04"}, "run_times": ["a search for a fragment's poses with the learned potential PET-MAD (99 atoms): 926 s on 16 vCPUs (Intel Xeon).", "relaxations with a learned potential, and not DFT (99 atoms): 26 s on one shared H100.", "rev-vdW-DF2 relaxation of a slab, 6 runs (90 to 99 atoms): 25 to 317 s each on 16 vCPUs (AMD EPYC, Intel Xeon).", "rev-vdW-DF2 single point on a slab, with a search for lower electronic states, 4 runs (90 to 99 atoms): 59 to 520 s each on 16 vCPUs (AMD EPYC, Intel Xeon).", "r²SCAN+rVV10 single point on a slab, with a search for lower electronic states, 2 runs (90 to 99 atoms): 125 to 132 s each on 16 vCPUs (AMD EPYC).", "optB88-vdW single point on a slab, with a search for lower electronic states, 2 runs (90 to 99 atoms): 89 to 154 s each on 16 vCPUs (Intel Xeon).", "RPBE single point on a slab, with a search for lower electronic states, 2 runs (90 to 99 atoms): 38 to 124 s each on 16 vCPUs (AMD EPYC, Intel Xeon).", "rev-vdW-DF2 force constants of an adsorbate by finite differences in the DFT code, 2 runs (99 atoms): 377 to 1,137 s each on 16 vCPUs (AMD EPYC, Intel Xeon)."]}